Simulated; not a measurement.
{"formula": "Nd3NiGaS7", "space_group": "P6_3", "property": "band gap", "method": {"name": "HSE06, without phonons or spin–orbit coupling", "program": "our DFT code", "known_error": "In our tests on 44 magnetic insulators of 3d metals, HSE06 missed the measured gap, mostly an edge of absorption, by 0.7 eV on average, and was usually too wide."}, "notes": ["Real 4f levels can lie within the gap, and absorb light below it.", "HSE06 can open a false gap in a magnetic chalcogenide, pnictide or intermetallic compound of V, Cr, Fe, Co or Ni that is really a metal, or make a real gap far too wide: in one of our tests three times the measured one.", "Excitations within a partly filled d shell can absorb light far below this gap.", "The remaining notes are on the crystal's structure and ground state.", "Nd is calculated as trivalent, with its 4f electrons held in the core, so their moment and levels are left out. Its PAW file is pslibrary's, regenerated with an added f projector that was set by agreement with VASP.", "r²SCAN can choose the wrong magnetic order, or give one to a crystal that really has none."], "structure": {"cell": {"a": 9.881, "c": 6.208}, "sites": [["Nd", "6c", 0.1554, 0.3757, 0], ["Ni", "2a", 0, 0, 0.3222], ["Ga", "2b", "1/3", "2/3", 0.4235], ["S", "2b", "1/3", "2/3", 0.7846], ["S", "6c", 0.0915, 0.5686, 0.2765], ["S", "6c", 0.0962, 0.2265, 0.5836]], "relaxed_in": "r²SCAN", "starting_structure": "a calculated one from the Materials Project"}, "values": {"band_gap_eV": 2.9, "gap_type": "indirect", "valence_top_at": "Γ", "conduction_bottom_at": "L", "least_direct_gap_eV": 3.01, "least_direct_gap_at": "L"}, "ground_state": {"method": "r²SCAN", "program": "our DFT code", "energy_above_hull_meV_per_atom": 0, "band_gap_eV": 1.64, "magnetic_order_without_4f_moments": "antiferromagnetic"}, "run_times": {"this_property": ["Our DFT code, HSE06 single point with band energies (24 atoms, 36 k-points, bands at 3 k-points, spin-polarised): 9.6 min on 32 vCPUs (AMD EPYC)."]}}